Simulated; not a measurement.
{"formula": "RbAuTe", "space_group": "Pmma", "property": "dielectric response", "method": {"name": "r²SCAN perturbation theory for the field, and r²SCAN+rVV10 finite displacements for the vibrations, at 0 K", "program": "dft", "known_error": "In our tests against measurements, in r²SCAN, electronic permittivities over 5, in transition metals' compounds, were typically 16% too high (12 crystals), and static ones under 20 in those compounds were 13% off (10, mostly measured at room temperature)."}, "notes": ["In our tests on crystals that have gaps under 1.5 eV and no Pb or Bi, the electronic permittivity was up to 40% off.", "The indices and the reflectance, at normal incidence, hold well below the gap and above the vibrations, and the polarisability is by Clausius and Mossotti's relation. A single permittivity is a mean over directions, and the single index and the reflectance follow from the mean electronic permittivity. The principal indices are listed lowest first, and the birefringence is their spread.", "Tensors have x along a and y in the plane of a and b, and a Born tensor is that of the atom at its site's listed position, with a row for each direction of the field.", "The listed frequencies are harmonic, at Γ and transverse, with each degenerate set given once. Stability away from Γ wasn't calculated.", "The values leave out spin–orbit coupling.", "The remaining notes are on the crystal's structure and ground state.", "Without spin–orbit coupling, a narrow gap in r²SCAN+rVV10 of a compound of Sb, Te, Hg or Tl can be too wide as well as too narrow.", "With spin–orbit coupling a gap in r²SCAN+rVV10 is usually too narrow, so it needn't be nearer the real one than the gap without."], "caution": "Some of these results are doubtful; see the notes after them.", "values": {"static_permittivity": 8.96, "electronic_permittivity": 6.19, "ionic_permittivity": 2.77, "refractive_index": 2.49, "principal_refractive_indices": [1.869, 2.533, 2.944], "birefringence": 1.075, "reflectance_below_the_gap": 0.182, "electronic_polarisability_Å3_per_formula_unit": 16.1, "static_permittivity_tensor": [[10.9, 0, 0], [0, 5.22, 0], [0, 0, 10.8]], "electronic_permittivity_tensor": [[8.67, 0, 0], [0, 3.49, 0], [0, 0, 6.42]], "born_charges_e": [{"site": "Rb", "mean": 1.23, "tensor": [[1.12, 0, 0], [0, 1.34, 0], [0, 0, 1.24]]}, {"site": "Au", "mean": 0.37, "tensor": [[0.69, 0, -1.45], [0, -0.48, 0], [-0.36, 0, 0.89]]}, {"site": "Te", "mean": -1.6, "tensor": [[-1.8, 0, 0], [0, -0.86, 0], [0, 0, -2.13]]}], "infrared_active_frequencies_cm-1": [56, 57, 65, 69, 83, 88, 161, 202], "permittivity_that_each_adds": [0.0, 1.3, 0.5, 0.05, 0.04, 0.53, 0.23, 0.11], "other_optical_frequencies_cm-1": [40, 54, 66, 68, 75, 116, 161], "highest_polar_longitudinal_frequency_cm-1": 207}, "structure": {"cell": {"a": 5.821, "b": 5.03, "c": 7.258}, "sites": [["Rb", "2e", 0.25, 0, 0.2913], ["Au", "2b", 0, 0.5, 0], ["Te", "2f", 0.25, 0.5, 0.6991]], "relaxed_in": "r²SCAN+rVV10", "starting_structure": "a measured one from the Crystallography Open Database"}, "ground_state": {"method": "r²SCAN+rVV10", "program": "dft", "energy_above_hull_meV_per_atom": 0, "magnetic_order": "none"}, "notes_on_the_results": {"notes": ["The least direct gap is only 1.17 eV in r²SCAN+rVV10, whose gaps are usually too narrow, so the electronic permittivity and the figures that grow with it may be too large. In our tests r²SCAN's ε∞ was 7% above measurement in GaAs, but 29% in Cu₂O, whose band edge has d states.", "Of the 2.77 that the ions add to the mean permittivity, 1.30 comes from the vibration at 57 cm⁻¹ (kinetic energy 74% Rb, 14% Te and 11% Au), 0.53 from that at 88 cm⁻¹ (63% Rb and 37% Te) and 0.50 from that at 65 cm⁻¹ (76% Rb and 15% Au). The polar vibrations' mean frequency, weighted by what each adds and taken over inverse squares, is 67 cm⁻¹.", "The lowest optical vibration's kinetic energy is 91% Te, and the highest one's 57% Au and 43% Te.", "The structure's symmetry forbids piezoelectricity."]}, "run_times": {"this_property": ["r²SCAN+rVV10 finite-difference Γ-point phonons with their ground state (6 atoms, 120 k-points): 33 s on 16 vCPUs (AMD EPYC).", "r²SCAN DFPT permittivity and Born charges with their ground state (6 atoms, 120 k-points, 336-point k-mesh for the density and further k-points of its own for the field's response): 59 s on 16 vCPUs (AMD EPYC).", "Together these used 25 vCPU-minutes."]}}